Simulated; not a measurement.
{"formula": "SrPtSn", "space_group": "P2_1/c", "property": "relaxed structure and formation energy", "method": {"name": "r²SCAN", "program": "our DFT code", "known_error": "On alloys and other crystals with few anions or none in our tests, it missed measured formation enthalpies by 0.05 eV per atom and volumes by 1.5% on average. Its competing phases and elements may have used any of our builds. Put on one zero, their energies agreed within 0.13 meV per atom in nine of ten, but about one magnetic run in fifty ended in another state."}, "notes": ["A learned potential took the relaxation's first steps, and DFT finished it. No distortion of lower symmetry was looked for, except any that an order of spins or orbitals brings, so the crystal may be unstable against one.", "The values with spin–orbit coupling rest on a further run, with no atom moved. All the others leave it out. In our tests on six compounds, our DFT code and VASP differed by 0.01 eV per atom on average in the coupling's effect on the formation energy.", "The hull is built from a list of measured and predicted phases of these elements, in the same method. Most of those were relaxed by a learned potential and then loosely by DFT, which in a few left the potential's cell as it was.", "In our tests the cohesive energies of 22 transition metals missed by 0.4 eV per atom on average, and a compound carries its elements' errors in proportion.", "The states at the Fermi level are averaged over about 0.1 eV.", "The formation energy is relative to fcc Sr (ferromagnetic in r²SCAN, unlike the real metal; the moments lower that metal by about 8 meV per Sr atom), fcc Pt and grey Sn.", "r²SCAN puts grey tin, the reference for Sn, about 0.1 eV per atom too far below white tin, the metal (against the real difference in Mehl et al., arXiv:2010.07168). So a metal's formation energy can be about 0.1 eV too high for each Sn atom, as our fit to measured intermetallics also finds, with a wide scatter. That changes its energy above the hull only where elemental Sn is a competing phase."], "structure": {"cell": {"a": 6.703, "b": 6.809, "c": 8.37, "beta": 123.2}, "sites": [["Sr", "4e", 0.2111, 0.1349, 0.4204], ["Pt", "4e", 0.368, 0.5973, 0.3193], ["Sn", "4e", 0.2455, 0.6227, 0.57]], "relaxed_in": "r²SCAN", "before_relaxation": {"source": "a calculated one from the Alexandria database", "space_group": "P2_1/c", "cell": {"a": 6.723, "b": 6.858, "c": 8.382, "beta": 122.74}, "sites": [["Sr", "4e", 0.2122, 0.1376, 0.4196], ["Pt", "4e", 0.3677, 0.5934, 0.3157], ["Sn", "4e", 0.2421, 0.6247, 0.5672]]}}, "values": {"formation_energy_eV_per_atom": -0.933, "energy_above_hull_meV_per_atom": 0, "cohesive_energy_eV_per_atom": 4.51, "band_gap_eV": 0.0, "states_at_fermi_level_per_eV_per_atom": 0.19, "unenhanced_sommerfeld_coefficient_mJ_per_K2_per_mol_of_atoms": 0.45, "density_g_per_cm3": 8.34, "volume_Å3_per_atom": 26.64, "magnetic_order": "none", "formation_energy_with_spin_orbit_eV_per_atom": -0.907, "band_gap_with_spin_orbit_eV": 0.0, "states_at_fermi_level_with_spin_orbit_per_eV_per_atom": 0.19, "dimensions_of_bonding": 3, "is_polar": false, "nearest_neighbours_Å": {"Pt–Sn": 2.6, "Sr–Pt": 3.05}, "neighbours": {"Sr": "4 Pt at 3.05 to 3.56 Å, 6 Sn at 3.51 to 3.80 Å and 1 Sr at 3.81 Å [1 more Sn at 3.96 Å]", "Pt": "3 Sn (1 at 2.60, 1 at 2.65 and 1 at 2.68 Å), 1 Pt at 2.86 Å and 4 Sr at 3.05 to 3.56 Å", "Sn": "3 Pt (1 at 2.60, 1 at 2.65 and 1 at 2.68 Å), 1 Sn at 3.28 Å and 5 Sr at 3.51 to 3.67 Å [1 more Sr at 3.80 Å]"}, "lowest_mixture_of_other_formulas": [{"formula": "Sr3Pt2Sn2", "space_group": "Pbcm", "share_of_atoms": 0.583, "formation_energy_eV_per_atom": -0.925, "structure_is_from": "Alexandria"}, {"formula": "SrPt2Sn2", "space_group": "P2_1/m", "share_of_atoms": 0.417, "formation_energy_eV_per_atom": -0.862, "structure_is_from": "OQMD"}], "energy_above_that_mixture_meV_per_atom": -35}, "measured": ["Measured on SrSnPt (Pnma): volume 23.97 Å³/atom (diffraction)."], "notes_on_the_results": {"notes": ["Another structure of this formula, a measured one (COD 1535520) in space group Pnma, lies 1 meV per atom below the crystal, which counts as a tie, and its volume is about 8% smaller.", "No lower state came from starting with parallel spins.", "Its electrons could fill whole bands, but these overlap the next by at least 0.76 eV."]}, "run_times": {"relaxation_and_ground_state": ["The learned potential PET-MAD, first guess at the structure, which DFT may not use (12 atoms): 12 s on 4 vCPUs (Intel Xeon).", "Our DFT code, r²SCAN single point, 2 runs (12 atoms): 17 s (30 k-points, spin-polarised) and 28 s (120 k-points, light settings) on 4 vCPUs (Intel Xeon).", "Our DFT code, r²SCAN single point, 3 runs (12 atoms): from 10 s (120 k-points, spin-polarised, light settings) to 18 s (280 k-points) on 16 vCPUs (Intel Xeon), summing to 40 s.", "Our DFT code, r²SCAN relaxation (12 atoms, 120 k-points, 7 steps): 28 s on 16 vCPUs (Intel Xeon).", "Our DFT code, r²SCAN single point with band energies, 3 runs (12 atoms, 150 k-points): from 13 s (bands at 217 k-points) to 15 s (bands at 35 k-points) on 16 vCPUs, summing to 42 s.", "Our DFT code, r²SCAN single point with density of states (12 atoms, 60 k-points, 480-point k-mesh for the density of states): 15 s on 16 vCPUs (Intel Xeon).", "Our DFT code, r²SCAN+SOC single point with density of states (12 atoms, 60 k-points, 480-point k-mesh for the density of states): 36 s on 16 vCPUs (AMD EPYC).", "Together these used 47 vCPU-minutes."]}}